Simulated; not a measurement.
{"formula": "CrPd6Bi", "space_group": "P4/mmm", "property": "relaxed structure and formation energy", "method": {"name": "r²SCAN", "program": "dft", "known_error": "On magnetic metals in our tests, it missed measured formation enthalpies by 0.08 eV per atom and volumes by 2% on average. Its competing phases and elements may have used any of our builds. Put on one zero, their energies agreed within 0.13 meV per atom in nine of ten, but about one magnetic run in fifty ended in another state."}, "notes": ["A learned potential took the relaxation's first steps, and DFT finished it. No distortion of lower symmetry was looked for, except any that an order of spins or orbitals brings, so the crystal may be unstable against one.", "The values with spin–orbit coupling rest on a further run, with no atom moved and the spins started along c. All the others leave it out. In our tests on four compounds of Pb, formation energies lay 0.12 eV per atom below measured enthalpies on average without the coupling, and 0.03 below with it.", "The hull is built from a list of measured and predicted phases of these elements, in the same method. Most of those were relaxed by a learned potential and then loosely by DFT, which in a few left the potential's cell as it was.", "In our tests the cohesive energies of 22 transition metals missed by 0.4 eV per atom on average, and a compound carries its elements' errors in proportion.", "Without spin–orbit coupling, which lowers free atoms of Tl, Pb, Bi and Po, the cohesive energy is too high.", "The states at the Fermi level are averaged over about 0.1 eV.", "A label such as Pd1 counts that element's sites, in the structure's order.", "Our list of phases has no other structure of this formula, so none was compared.", "r²SCAN puts the magnetic metals Cr, Fe and Co too low in energy beside many of their compounds, so one that has been made can seem unstable, most of all where that element is among its competing phases. In our tests, the formation energies of CoSb, Co₂P, Zr₂Co, HfCo₂, FeGe, FeSi and Cr₃Si lay about 0.1 to 0.2 eV per atom above measured ones, but those of Pt's alloys with Cr or Fe (CrPt₃, FePt, FePt₃ and Fe₃Pt) lay about as far below.", "r²SCAN can give a metal moments that are too large, or that the real one lacks, and can choose the wrong order."], "values": {"formation_energy_eV_per_atom": -0.187, "energy_above_hull_meV_per_atom": 13, "cohesive_energy_eV_per_atom": 3.98, "band_gap_eV": 0.0, "states_at_fermi_level_per_eV_per_atom": 0.77, "unenhanced_sommerfeld_coefficient_mJ_per_K2_per_mol_of_atoms": 1.82, "density_g_per_cm3": 11.69, "volume_Å3_per_atom": 15.97, "magnetic_order": "antiferromagnetic", "kind_of_order_is_decided_in_this_method": true, "net_moment_μB_per_formula_unit": 0.0, "formation_energy_with_spin_orbit_eV_per_atom": -0.159, "band_gap_with_spin_orbit_eV": 0.0, "states_at_fermi_level_with_spin_orbit_per_eV_per_atom": 0.79, "dimensions_of_bonding": 3, "is_polar": false, "nearest_neighbours_Å": {"Cr–Pd": 2.75, "Pd–Pd": 2.75, "Pd–Bi": 2.84}, "neighbours": {"Cr": "12 Pd (8 at 2.75 and 4 at 2.84 Å) [cuboctahedron]", "Pd1": "8 Pd at 2.75 Å and 4 Cr at 2.84 Å [cuboctahedron]", "Pd2": "4 Bi at 2.84 Å and 8 Pd at 2.89 Å [cuboctahedron]", "Pd3": "2 Cr at 2.75 Å, 8 Pd (2 at 2.75, 4 at 2.84 and 2 at 2.89 Å) and 2 Bi at 2.89 Å [cuboctahedron]", "Bi": "12 Pd (4 at 2.84 and 8 at 2.89 Å) [cuboctahedron]"}, "shortest_distances_of_other_pairs_Å": {"Cr–Bi": 3.97}, "lowest_mixture_of_other_formulas": [{"formula": "Pd3Bi", "space_group": "Pmma", "share_of_atoms": 0.5, "formation_energy_eV_per_atom": -0.239, "structure_is_from": "the Materials Project"}, {"formula": "CrPd3", "space_group": "Pm-3m", "share_of_atoms": 0.5, "formation_energy_eV_per_atom": -0.161, "structure_is_from": "the Materials Project"}], "energy_above_that_mixture_meV_per_atom": 13}, "structure": {"cell": {"a": 4.011, "c": 7.94}, "sites": [["Cr", "1a", 0, 0, 0], ["Pd", "1c", 0.5, 0.5, 0], ["Pd", "1d", 0.5, 0.5, 0.5], ["Pd", "4i", 0, 0.5, 0.2377], ["Bi", "1b", 0, 0, 0.5]], "relaxed_in": "r²SCAN", "before_relaxation": {"source": "a calculated one from the Alexandria database", "space_group": "P4/mmm", "cell": {"a": 4.025, "c": 8.074}, "sites": [["Cr", "1a", 0, 0, 0], ["Pd", "1c", 0.5, 0.5, 0], ["Pd", "1d", 0.5, 0.5, 0.5], ["Pd", "4i", 0, 0.5, 0.2361], ["Bi", "1b", 0, 0, 0.5]]}}, "notes_on_the_results": {"notes": ["The formation energy is relative to antiferromagnetic bcc Cr, fcc Pd (ferromagnetic in r²SCAN, unlike the real metal; the moments lower that metal by about 10 meV per Pd atom) and rhombohedral Bi."]}, "run_times": {"relaxation_and_ground_state": ["The learned potential PET-OMat, first guess at the structure, which DFT may not use (8 atoms): 11 s on 4 vCPUs (AMD EPYC).", "r²SCAN single point, 6 runs (8 atoms, spin-polarised): from 11 s (64 k-points) to 28 s (648 k-points) on 4 vCPUs (AMD EPYC), summing to 1.8 min.", "r²SCAN single point, 6 runs (16 atoms, spin-polarised): from 10 s (200 k-points, light settings) to 18 s (360 k-points) on 16 vCPUs (AMD EPYC), summing to 86 s.", "r²SCAN relaxation (8 atoms, 294 k-points, spin-polarised, 5 steps): 10 s on 16 vCPUs (AMD EPYC).", "r²SCAN single point with band energies (16 atoms, 360 k-points, bands at 90 k-points, spin-polarised): 29 s on 16 vCPUs (AMD EPYC).", "r²SCAN single point with density of states (16 atoms, 72 k-points, 576-point k-mesh for the density of states, spin-polarised): 18 s on 16 vCPUs (AMD EPYC).", "r²SCAN+SOC single point with density of states (16 atoms, 72 k-points, 576-point k-mesh for the density of states): 56 s on 16 vCPUs (AMD EPYC).", "Together these used 61 vCPU-minutes."]}}